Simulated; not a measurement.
{"formula": "Zr2Pd3Ga4", "space_group": "Cmce", "property": "relaxed structure and formation energy", "method": {"name": "r²SCAN", "program": "dft", "known_error": "On alloys and other crystals with few anions or none in our tests, it missed measured formation enthalpies by 0.05 eV per atom and volumes by 1.5% on average. Its competing phases and elements may have used any of our builds. Put on one zero, their energies agreed within 0.13 meV per atom in nine of ten, but about one magnetic run in fifty ended in another state."}, "notes": ["A learned potential took the relaxation's first steps, and DFT finished it. No distortion of lower symmetry was looked for, except any that an order of spins or orbitals brings, so the crystal may be unstable against one.", "The hull is built from a list of measured and predicted phases of these elements, in the same method. Most of those were relaxed by a learned potential and then loosely by DFT, which in a few left the potential's cell as it was.", "In our tests the cohesive energies of 22 transition metals missed by 0.4 eV per atom on average, and a compound carries its elements' errors in proportion.", "The states at the Fermi level are averaged over about 0.1 eV.", "A label such as Pd1 counts that element's sites, in the structure's order.", "The formation energy is relative to ω-Zr (lower in r²SCAN than its usual form), fcc Pd (ferromagnetic in r²SCAN, unlike the real metal; the moments lower that metal by about 10 meV per Pd atom) and α-Ga.", "Our list of phases has no other structure of this formula, so none was compared."], "structure": {"cell": {"a": 5.54, "b": 14.785, "c": 7.299}, "sites": [["Zr", "8f", 0, 0.1002, 0.4007], ["Pd", "4a", 0, 0, 0], ["Pd", "8e", 0.25, 0.2652, 0.25], ["Ga", "8e", 0.25, 0.4373, 0.25], ["Ga", "8f", 0, 0.1742, 0.0235]], "relaxed_in": "r²SCAN", "before_relaxation": {"source": "a calculated one from the Alexandria database", "space_group": "Cmce", "cell": {"a": 5.603, "b": 14.851, "c": 7.363}, "sites": [["Zr", "8f", 0, 0.0999, 0.4021], ["Pd", "4a", 0, 0, 0], ["Pd", "8e", 0.25, 0.2654, 0.25], ["Ga", "8e", 0.25, 0.438, 0.25], ["Ga", "8f", 0, 0.1744, 0.0247]]}}, "values": {"formation_energy_eV_per_atom": -0.7, "energy_above_hull_meV_per_atom": 37, "cohesive_energy_eV_per_atom": 4.59, "band_gap_eV": 0.0, "states_at_fermi_level_per_eV_per_atom": 0.58, "unenhanced_sommerfeld_coefficient_mJ_per_K2_per_mol_of_atoms": 1.38, "density_g_per_cm3": 8.67, "volume_Å3_per_atom": 16.61, "magnetic_order": "none", "dimensions_of_bonding": 3, "is_polar": false, "nearest_neighbours_Å": {"Pd–Ga": 2.47, "Zr–Ga": 2.95}, "neighbours": {"Zr": "8 Ga (7 at 2.95 to 3.03 and 1 at 3.45 Å), 7 Pd at 3.01 to 3.52 Å and 3 Zr (1 at 3.30 and 2 at 3.54 Å)", "Pd1": "6 Ga (4 at 2.47 and 2 at 2.58 Å) and 6 Zr (4 at 3.22 and 2 at 3.28 Å) [icosahedron]", "Pd2": "5 Ga (3 at 2.54 and 2 at 2.59 Å), 2 Pd at 2.77 Å and 4 Zr (2 at 3.01 and 2 at 3.52 Å)", "Ga1": "3 Pd (2 at 2.47 and 1 at 2.54 Å), 4 Ga (2 at 2.77 and 2 at 2.94 Å) and 4 Zr (2 at 2.95 and 2 at 2.99 Å)", "Ga2": "5 Pd (2 at 2.54, 1 at 2.58 and 2 at 2.59 Å), 2 Ga at 2.94 Å and 4 Zr (1 at 2.96, 2 at 3.03 and 1 at 3.45 Å)"}, "lowest_mixture_of_other_formulas": [{"formula": "ZrPdGa2", "space_group": "Cmcm", "share_of_atoms": 0.444, "formation_energy_eV_per_atom": -0.718, "structure_is_from": "OQMD"}, {"formula": "ZrPdGa", "space_group": "P2_1/m", "share_of_atoms": 0.333, "formation_energy_eV_per_atom": -0.814, "structure_is_by_analogy": true}, {"formula": "PdGa", "space_group": "P2_13", "share_of_atoms": 0.222, "formation_energy_eV_per_atom": -0.656, "structure_is_from": "the Materials Project"}], "energy_above_that_mixture_meV_per_atom": 37}, "notes_on_the_results": {"notes": ["No lower state came from starting with parallel or opposed spins."]}, "run_times": {"relaxation_and_ground_state": ["The learned potential PET-MAD, first guess at the structure, which DFT may not use (18 atoms): 10 s on 4 vCPUs (Intel Xeon).", "r²SCAN single point, 2 runs (18 atoms): 22 s (120 k-points, light settings) and 29 s (36 k-points, spin-polarised) on 4 vCPUs (Intel Xeon).", "r²SCAN single point, 9 runs: from 15 s (18 atoms, 120 k-points, spin-polarised, light settings) to 54 s (36 atoms, 60 k-points, spin-polarised, light settings) on 16 vCPUs (Intel Xeon), summing to 3.8 min.", "r²SCAN relaxation (18 atoms, 144 k-points, 5 steps): 29 s on 16 vCPUs (Intel Xeon).", "r²SCAN single point with band energies (18 atoms, 160 k-points, bands at 152 k-points): 21 s on 16 vCPUs (Intel Xeon).", "Together these used 78 vCPU-minutes."]}}